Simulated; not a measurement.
{"film": "CuAl2", "face": "θ-CuAl₂(101)", "precursor": "[CuI]3", "co_reactants": ["Al(CH3CH(CH2)CH3)3"], "abbreviations": {"CH3CH(CH2)CH3": "isobutyl, C4H9"}, "about": "A calculated cycle of thermal atomic layer deposition (ALD), in growth on one face of the film itself, so it says nothing of nucleation on another material. Its values are calculated, and use a measurement only where they say so. The precursor and the process may never have been tried, and volatility wasn't calculated. * marks an adsorbed species, (g) a gas and (s) a solid. Formulas show which atoms are joined, and no multiple bonds.", "caveat": "In rev-vdW-DF2's tests of this slab with Cl, CO and an adatom, a finer k-mesh than the energies' moved an energy of adsorption by up to 0.03 eV (2.5%), a wider cell (where the site was the same) by 0.01 eV (1.1%), and more held layers by 0.11 eV (10.4%), where the percentages are of those energies' mean size. By rev-vdW-DF2's static energies this ending would take up more Al even at the film's Al-poor limit, so a lone fragment here binds to a face that would probably be partly covered. The film is taken to be this form of the crystal, though it may grow in another, or be amorphous.", "series": ["Thermal ALD on θ-CuAl₂(101) with Al(CH3CH(CH2)CH3)3, in which the metal's precursor changes", "Thermal ALD on θ-CuAl₂(101) from [CuI]3, in which the co-reactant changes", "Thermal ALD from [CuI]3 and Al(CH3CH(CH2)CH3)3, in which the film or its face changes"], "conditions": "[CuI]3 at 10 Pa for 2 s, then Al(CH3CH(CH2)CH3)3 at 100 Pa for 10 s, each followed by 5 s in vacuum. Single CuI units are in equilibrium with larger molecules, which are taken to land as such units with no barrier.", "method": {"slab": "The slab was cut from the crystal at rev-vdW-DF2's lattice (a = 6.044, c = 4.870 Å), and is 6.3 Å thick, with its lowest 42% of atoms held and Al and Cu outermost. In rev-vdW-DF2 its surface energy is 20% above that of the lowest face that was tried, (001), at chemical potentials midway between those of the film's equilibria with its two neighbouring solids.", "dft": "Plane-wave PAW DFT in our DFT code. Each adsorbed fragment and each step was calculated alone on a slab about 11 to 14 Å wide. Learned potentials proposed poses and paths, and rev-vdW-DF2 gave the structures and the adsorbates' harmonic vibrations. r²SCAN+rVV10, optB88-vdW and RPBE are single points on those. optB88-vdW is close kin to rev-vdW-DF2, so their agreement shows little. RPBE has no dispersion, and can leave a molecule unbound on those structures, which acts as a false barrier to its landing, so its kinetics means little for bulky precursors.", "network": "The steps were listed by rule: the loss of each ligand, the scissions of small fragments, chosen transfers of H and of ligands, and the ways to volatile products. A step outside that list may be faster. A metal complex or silane that any of our cycles doses is taken only in the pose in which it lands, even where a step makes it on the face. Some have a form that is lower by 0.2 to about 2 eV, so such a step can be far too slow. A larger ligand breaks down only by the one or two routes that a rough search with the learned potential PET-MAD found easiest, and takes H in one order. That choice matters: for one Ru precursor, adding other cycles' carbon fragments cut the growth 7 to 600 times, and the precursor's own deposition thousands of times. The co-reactant by itself runs on all this cycle's steps, which depend on the precursor's ligands, so its own deposit, and whether growth counts as self-limited, can differ greatly between cycles on one face.", "rates": "Harmonic transition-state theory, on the adsorbates' own modes less a saddle's lowest, with those under 50 cm⁻¹ raised to that, and ideal gases with their full entropy. There's no tunnelling, and equivalent paths count once. Diffusion and a molecule's landing in its adsorbed state are assumed to have no barrier. An atom joins or leaves a solid, with no barrier, as a bare adatom. On a flat face a lone one usually lies well above the solid, so the last ligand may leave more easily at a real step or island. A metal atom can also do so with one of the face's O, as at a kink, and in a further run with one halogen. Either can give etching, which may or may not be real. Where DFT's layers of a compound film's own elements, or of Al or Zn, gather into islands, atoms also pass straight between those and the solids, which can speed etching as well as growth, though a step's values are a lone adatom's. Other atoms first have to leave theirs.", "simulation": "Our own mean-field rate equations, with 15 sites a nm² and nothing fitted to measurements, ran from the clean face for up to 100 cycles. Residues can go on building up for thousands, so even a growth that isn't marked as still changing may later fall, or stop. By-products never return, one with a metal, Si or B but no C or H leaves no faster than its vapour pressure in that functional allows (where it isn't also a reactant, and the calculated solids and 100 Pa of O2 can make it up; RPBE's is often many powers of ten above the others', and can give false etching), and the face keeps its structure. In a cycle, residues stay on top and block the face, and a solid that their chemical potentials favour is only noted. The precursor was also run by itself, on the steps that all its cycles on this face share, and once more with its metal's carbides, nitrides, oxides and phosphides free to grow and one atomic layer of the film within reach. Any carbon of its own can also become graphite, with no barrier, in a third such run, and in no other. In those three its own O, and its N except on a nitride, are crowded as its other fragments are. No other solid has a surface of its own, so the model can miss the growth of an oxide that ends a real window. The cycles ended sooner only where they repeated exactly, or were very slow to integrate. Any others are marked as still changing if their deposit varied by over 5% plus 0.005 atoms a nm² in the last 30, unless they swing. A swing's mean can depend on the time steps. The metal and each calculated compound of the film's two elements can grow, with no barrier to nucleation or to mixing, though a bare metal atom reaches a compound only through its pure solid, and one atomic layer of the earlier film can react in each cycle, or in the whole of a reactant's run by itself. Many windows rest on that depth. Bare foreign adatoms that are under 1e-20 a site name no solid, unless the face also holds islands of them, or bare carbon chains.", "crowding": "A fragment's binding weakens as in DFT's layers of it, or of one with the same two or more atoms other than H, and steeply beyond the densest, which a small cell can make too sharp for a large ligand. Any other, and NH3, is raised by the layer's spreading pressure times its van der Waals footprint, and if it's volatile by at most its binding. Any attraction in DFT's layers is left out, unless single atoms gather into islands. A gas with a calculated vapour pressure counts as volatile above 1e-4 Pa, a sharp switch that can itself start or stop the growth. Only this cycle's own layers lend their curves, so another cycle on this face may crowd the same fragment differently. A molecule that may lie on top of the layer takes almost no room, so one that evaporates slowly can pile up past a layer. A metal complex's saddle is raised as its reactants are, and any other by the mean of its two sides. There are no hydrogen bonds between unlike species, so NH3 and H2O are hindered too much. In 5678 of our rev-vdW-DF2 calculations of a fragment or a saddle in a layer of another, made after this rule was chosen, the mean rise was 0.52 eV, and 0.80 eV by this rule, whose mean error was 0.50 eV (77% of the rises' mean size). 40% of those layers were of O, CO, Cl or F, and 75% on pure metals. A full layer can jam, since a step's products need their whole size in it, which can give a false lack of growth. Growth can be very sensitive to those sizes: making one residue 7% smaller cut one cycle's a hundredfold, and giving fragments that differ only in H their own sizes, in place of one, moved some onsets by over 200 K, in several functionals alike. The model also assumes that H crowds only H, that bare metal atoms crowd only each other, that a co-reactant's own O, N, halogen, Si, B, Al or Zn species crowd only each other (but for O beside a halide or oxide precursor), and that all the rest crowd each other. In DFT's layers those groups do crowd each other. The assumption stands in for a real layer's defects and for reactions on top of it, so the groups' amounts can add up to more than a real face holds. One further run has a single group. Where a layer was calculated in two cells, and its lone fragment binds more strongly in the wider one than in the narrower, that gain is left out, as is any smaller repulsion."}, "checks_against_measurements": ["This model missed our pass mark against published processes (70% of each outcome right, and temperatures within 50 K, better than guessing their median and 75% in order). So did an earlier version, whose cases guided its changes. It ran at its own doses, on flat faces, and is fitted to no case, but wasn't built blind to any. Growth counted, self-limited or not, at any temperature that the paper tried, unless one foreign solid stayed favoured. The figures are rev-vdW-DF2's. Its new cases are too few for a pass. Of 6 processes that grew the metal, it grew it in 3, but all of those are just old cases with one more dose. In 6 that grew an oxide or a nitride, it grew no metal, but nothing else either. For 7 precursors, its temperatures of decomposition were a mean 219 K from the published ones (42% of the absolute temperature; +162 K with its sign), or 120 K (23%; +40 K) if their carbon can become graphite, against 85 K for guessing their median. Many of the published ones are only upper bounds, and one is disputed. On the old cases, which are no test of the changes, it grew the metal in 19 of the 24 that did (RPBE in 4, and rev-vdW-DF2 in 2 if every adsorbate crowds every other), and wrongly in 3 of the 11 that didn't. It was off by 78 K (16%; +58 K) in 18 lowest reported temperatures of growth, against 47 K for guessing, and by 267 K (50%; +255 K) in 8 of decomposition, or 126 K (24%; +37 K) with graphite, against 86 K. Temperatures outside 50 to 650 °C count as those ends, and without graphite 9 of the 15 precursors didn't decompose below 650 °C. Most of the processes that grew the metal burn the ligands of Ru, Rh or Ir, and none confirms the model's growth from a chloride, or of a silicide or an aluminide.", "The model also missed our pass mark on published processes for Co, Cu, Ni, Pt, W and four nitrides, with no silicide or aluminide among them. They were listed beforehand, but the model was then changed after runs on closely related cycles, and a few weren't calculated. In rev-vdW-DF2 it grew the metal in 13 of 15 that did (7 if every adsorbate crowds every other, and 4 in RPBE), though two of those were only a Cu precursor's own decomposition. The count stayed at 13 until more of nitrogen's steps were added, which made it 14, but that came after these results had been seen, so the gain is no test. It grew the metal in just 2 of 12 more that had been set aside as poorer tests. It grew a conducting nitride in 2 of 10 that did, and only from 450 °C. Of 28 that gave an oxide, another nitride or nothing, it wrongly grew the conductor in 11 (4 with that crowding), and nothing in 14. With O₂ or O₃ as the only co-reactant, all 12 processes of Co, Cu, Ni and W really gave oxides, but it gave the metal in 7. It was off by a mean 122 K (23% of the absolute temperature; +89 K with its sign) in 11 lowest reported temperatures of growth, most of all on the nitrides, against 79 K for guessing their median. In 11 temperatures of decomposition, many only bounds and none on Cu or Ni, it was off by 264 K (51%; +264 K), or 135 K (26%; +84 K) with graphite, against 66 K. Those figures count as 650 °C the 2 that didn't grow below that, and the 7 that didn't decompose (1 with graphite).", "Against the tabulated enthalpies of 26 whole reactions of 12 precursors (halides, carbonyls and RuO₄), for each molecule of precursor, the mean absolute error was 1.57 eV (47% of the mean size) in rev-vdW-DF2, 1.59 (47%) in r²SCAN+rVV10, 1.94 (57%) in optB88-vdW and 1.76 (52%) in RPBE. Every one was too far uphill in every method, so the methods' spread doesn't show this error. VASP repeated three of them in all but RPBE, and was a further 0.05 to 0.36 eV uphill (2% to 13% of the error). In rev-vdW-DF2, 93 differences between them of over 0.3 eV (5.1 on average) were 15% off, and 95% had the right sign. So rev-vdW-DF2 missed our pass mark (0.5 eV and 15%). For 3 that burn two precursors' ligands, the mean absolute error was 5.53 eV (8.9% of the mean size) in rev-vdW-DF2, 4.46 (7.1%) in r²SCAN+rVV10, 5.67 (9.1%) in optB88-vdW and 4.88 (7.8%) in RPBE. So rev-vdW-DF2 missed our pass mark (the same).", "Against 15 barriers of small molecules on Ru, Rh, Ir and NiAl, derived from measurements (three are those of functionals that match molecular beams, one of them RPBE), the mean absolute error was 0.41 eV (46% of the mean size) in rev-vdW-DF2, 0.50 (55%) in r²SCAN+rVV10, 0.35 (39%) in optB88-vdW and 0.16 (18%) in RPBE. On average rev-vdW-DF2 put the 7 from the gas 0.56 eV (77%) too low, the 5 splittings on the surface 0.29 eV (31%) too low and the 3 recombinations 0.28 eV (22%) too high. In rev-vdW-DF2, 29 differences between them of over 0.2 eV (0.87 on average) were 58% off, and 86% had the right sign. So rev-vdW-DF2 missed our pass mark (0.2 eV and 25%, with differences under 50% off and 85% right in sign). RPBE met it. Trends between faces are barely tested. No measured case had a halogen, a precursor or a large ligand, or was on Mo or a silicide.", "Against 9 binding energies of H, O and small molecules on Ru, Rh and Ir, derived from measurements, the mean absolute error was 0.33 eV (29% of the mean size) in rev-vdW-DF2, 0.49 (43%) in r²SCAN+rVV10, 0.33 (29%) in optB88-vdW and 0.29 (25%) in RPBE. In rev-vdW-DF2, all of them were too strong. RPBE's error is mostly that of NH₃ and two alkanes, which it binds too weakly or not at all. In rev-vdW-DF2, 7 differences between them of over 0.2 eV (0.61 on average) were 25% off, and 100% had the right sign. So rev-vdW-DF2 missed our pass mark (0.2 eV and 25%, with differences under 50% off and 85% right in sign). Trends between faces are barely tested. No measured case had a halogen, a precursor or a large ligand, or was on Mo or a compound."], "this_network": {"fragments": 52, "steps": {"with a saddle": 64, "with no saddle on their lowest proposed path": 2, "with an estimated top": 6, "dropped, since a fragment of theirs falls apart by itself": 1}, "layers": 10}, "how_steps_are_given": "Each functional's list is the reaction energy and the barrier (electronic, in eV), and log10 of the rate constant per second at 200, 300 and 400 °C. All are for the bare face, and count from reactants that lie apart, so crowding changes them. A rate is the constant times each reactant's coverage, and a landing's is for one site at its dose's pressure. The bonds and the prefactor are rev-vdW-DF2's, and the prefactor goes with the electronic barrier at 300 °C. The lists of fastest steps rank only scissions, chosen transfers and desorption, and not additions or most other reverse steps, which may be faster.", "cycle": {"simulation": "rev-vdW-DF2's at 75 °C", "outcome": "self-limited growth, off the film's composition", "its last cycle's balance for each Cu atom, to two figures, without traces but with side reactions, which an endless supply of gas can make huge": "0.96 Al(CH3CH(CH2)CH3)3(g) + 0.33 [CuI]3(g) → 0.12 Cu3Al(s) + 0.63 Cu(s) + 0.84 Al(CH3CH(CH2)CH3)2I(g) + 1.2 CH3C(CH2)CH3(g) + 0.6 H2(g) + 0.081 I2(g)", "route": "One closed route along that cycle's net flows, for one unit of Cu. Others run beside it, so its net reaction needn't be the balance.", "net": {"reaction": "Al(CH3CH(CH2)CH3)3(g) + 1/3 [CuI]3(g) → Cu(s) + Al(CH3CH(CH2)CH3)2I(g) + CH3C(CH2)CH3(g) + 1/2 H2(g)", "electronic energy, and free energy at 200, 300 and 400 °C with each gas at 1 bar, in eV": {"rev-vdW-DF2": [-0.3, -1.25, -1.42, -1.6], "r²SCAN+rVV10": [-0.35, -1.3, -1.47, -1.64], "optB88-vdW": [-0.26, -1.21, -1.38, -1.55], "RPBE": [-0.28, -1.23, -1.4, -1.57]}, "agreement": "The functionals agree on the sign at 300 °C, where they differ by up to 0.09 eV, or 6% of its mean size.", "by_other_methods": {"about": "Enthalpy at 298 K, partly from measurement. The gases and the solid's free atoms are in each method, in Gaussians, with rev-vdW-DF2's vibrations. The atoms condense by their elements' measured enthalpies of sublimation (CRC Handbook, 2000), and a compound forms from its elements in rev-vdW-DF2. It has no spin–orbit coupling, whose lowering of a heavy atom would put deposition further downhill. No rate or simulation uses it. Against the tabulated enthalpies of 12 reductions of gaseous halides and oxides by H₂, the mean absolute error was 0.46 eV (20% of the mean size) in ωB97M-V, 0.55 (23%) in ωB97M(2) and 0.35 (15%) in CCSD(T). So ωB97M-V missed our pass mark (0.5 eV and 15%). On the 26 reactions by which the slabs' methods were checked, the mean absolute error was 0.72 eV (21% of the mean size) in ωB97M-V, 0.85 (25%) in ωB97M(2) and 0.32 (9.4%) in CCSD(T). On the 3 that burn ligands, the mean absolute error was 1.68 eV (2.7% of the mean size) in ωB97M-V, 1.68 (2.7%) in ωB97M(2) and 0.32 (2.1%) in CCSD(T) (on the 1 that gave a value). No scored case had Rh or Ir.", "enthalpy_at_25_°C_eV": {"CCSD(T)": -0.02, "ωB97M-V": -0.14, "ωB97M(2)": 0.07}}}, "doses": [{"dose": "[CuI]3", "sum": "1/3 [CuI]3(g) → Cu(s) + I*", "steps": [{"step": "[CuI]3(g) → 3 CuI*", "times": "1/3", "rev-vdW-DF2": [-4.59, 0.0, 3.5, 3.5, 3.5], "r²SCAN+rVV10": [-5.46, 0.0, 3.5, 3.5, 3.4], "optB88-vdW": [-4.44, 0.0, 3.5, 3.5, 3.4], "RPBE": [-3.01, 0.0, 3.5, 3.5, 3.5]}, {"step": "CuI* → Cu* + I*", "rev-vdW-DF2": [-0.1, 0.03, 11.8, 11.8, 11.9], "r²SCAN+rVV10": [-0.11, 0.05, 11.6, 11.7, 11.8], "optB88-vdW": [-0.11, 0.02, 11.9, 11.9, 12.0], "RPBE": [-0.14, 0.03, 11.8, 11.9, 11.9], "bonds_at_the_saddle": "Cu–I 3.33 Å", "log10_prefactor": 12.1}, {"step": "Cu* → Cu(s)", "reaction_energy_eV": {"rev-vdW-DF2": 0.0, "r²SCAN+rVV10": 0.02, "optB88-vdW": -0.02, "RPBE": 0.13}}]}, {"dose": "Al(CH3CH(CH2)CH3)3", "sum": "Al(CH3CH(CH2)CH3)3(g) + I* → Al(CH3CH(CH2)CH3)2I(g) + CH3C(CH2)CH3(g) + 1/2 H2(g)", "steps": [{"step": "Al(CH3CH(CH2)CH3)3(g) → Al(CH3CH(CH2)CH3)3*", "rev-vdW-DF2": [-1.13, 0.0, 4.8, 4.7, 4.7], "r²SCAN+rVV10": [-1.15, 0.0, 4.8, 4.7, 4.7], "optB88-vdW": [-1.31, 0.0, 4.8, 4.7, 4.7], "RPBE": [0.48, 0.48, -5.6, -4.6, -3.9]}, {"step": "Al(CH3CH(CH2)CH3)3* + I* → Al(CH3CH(CH2)CH3)3I*", "note": "Its lowest proposed path had no saddle. Any further barrier is the height of a pose on that path over the lowest one.", "rev-vdW-DF2": [0.27, 0.4, 8.6, 9.5, 10.1], "r²SCAN+rVV10": [0.28, 0.44, 8.2, 9.2, 9.9], "optB88-vdW": [0.23, 0.35, 9.1, 9.9, 10.5], "RPBE": [0.11, 0.11, 11.0, 11.4, 11.6], "log10_prefactor": 13.0}, {"step": "Al(CH3CH(CH2)CH3)3I* → Al(CH3CH(CH2)CH3)2I* + CH3CH(CH2)CH3*", "note": "Its top isn't a converged saddle, but is held where a learned potential's was.", "rev-vdW-DF2": [-0.56, 0.35, 8.7, 9.3, 9.8], "r²SCAN+rVV10": [-0.76, 0.28, 9.5, 10.0, 10.4], "optB88-vdW": [-0.48, 0.35, 8.7, 9.4, 9.8], "RPBE": [-0.64, 0.47, 7.4, 8.3, 8.9], "log10_prefactor": 12.4}, {"step": "Al(CH3CH(CH2)CH3)2I* → Al(CH3CH(CH2)CH3)2I(g)", "rev-vdW-DF2": [1.48, 1.48, 3.1, 5.7, 7.5], "r²SCAN+rVV10": [1.7, 1.7, 0.9, 3.9, 5.9], "optB88-vdW": [1.6, 1.6, 2.0, 4.7, 6.7], "RPBE": [0.2, 0.2, 13.0, 13.1, 13.1], "log10_prefactor": 18.8}, {"step": "CH3CH(CH2)CH3* → CH3C(CH2)CH3* + H*", "rev-vdW-DF2": [0.55, 1.03, 3.1, 4.8, 6.0], "r²SCAN+rVV10": [0.52, 1.12, 2.2, 4.0, 5.3], "optB88-vdW": [0.56, 1.07, 2.7, 4.4, 5.7], "RPBE": [0.58, 1.19, 1.5, 3.4, 4.8], "bonds_at_the_saddle": "C–H 1.70 Å", "log10_prefactor": 13.9}, {"step": "CH3C(CH2)CH3* → CH3C(CH2)CH3(g)", "rev-vdW-DF2": [0.47, 0.47, 11.3, 11.9, 12.4], "r²SCAN+rVV10": [0.57, 0.57, 10.2, 11.0, 11.6], "optB88-vdW": [0.52, 0.52, 10.7, 11.5, 12.0], "RPBE": [-0.16, 0.0, 13.0, 13.1, 13.1], "log10_prefactor": 16.1}, {"step": "2 H* → H2*", "times": "1/2", "rev-vdW-DF2": [0.45, 1.13, 1.8, 3.9, 5.4], "r²SCAN+rVV10": [0.78, 1.2, 1.1, 3.3, 4.8], "optB88-vdW": [0.41, 1.2, 1.1, 3.3, 4.9], "RPBE": [0.34, 1.17, 1.5, 3.6, 5.1], "bonds_at_the_saddle": "H–H 1.23 Å", "log10_prefactor": 13.9}, {"step": "H2* → H2(g)", "times": "1/2", "rev-vdW-DF2": [0.04, 0.04, 11.5, 11.4, 11.4], "r²SCAN+rVV10": [0.04, 0.04, 11.6, 11.5, 11.4], "optB88-vdW": [0.06, 0.06, 11.4, 11.3, 11.3], "RPBE": [-0.01, 0.0, 12.1, 11.9, 11.7], "log10_prefactor": 11.8}]}]}, "competing_reactions": {"fastest_steps_of_each_reactant_and_ligand": {"CuI*": [{"step": "CuI* → Cu* + I*", "values": "as above"}, {"step": "CuI* + Al* → AlI* + Cu*", "rev-vdW-DF2": [0.1, 0.32, 9.1, 9.7, 10.1], "r²SCAN+rVV10": [0.23, 0.52, 6.9, 7.9, 8.6], "optB88-vdW": [0.05, 0.29, 9.4, 9.9, 10.3], "RPBE": [-0.15, 0.26, 9.7, 10.2, 10.5], "bonds_at_the_saddle": "Cu–I 3.11 Å, I–Al 2.81 Å", "log10_prefactor": 12.5}, {"step": "Al(CH3CH(CH2)CH3)2* + CuI* → Al(CH3CH(CH2)CH3)2I* + Cu*", "note": "Its top isn't a converged saddle, but is held where a learned potential's was.", "rev-vdW-DF2": [0.21, 0.24, 8.9, 9.3, 9.6], "r²SCAN+rVV10": [0.24, 0.35, 7.7, 8.3, 8.8], "optB88-vdW": [0.19, 0.22, 9.1, 9.5, 9.8], "RPBE": [0.1, 0.4, 7.2, 7.9, 8.4], "log10_prefactor": 11.4}, {"step": "CuI* → CuI(g)", "rev-vdW-DF2": [3.29, 3.29, -18.4, -12.5, -8.3], "r²SCAN+rVV10": [3.84, 3.84, -24.3, -17.3, -12.5], "optB88-vdW": [3.23, 3.23, -17.8, -12.0, -7.9], "RPBE": [2.54, 2.54, -10.5, -5.9, -2.8], "log10_prefactor": 16.4}], "Al(CH3CH(CH2)CH3)3*": [{"step": "Al(CH3CH(CH2)CH3)3* → Al(CH3CH(CH2)CH3)2* + CH3CH(CH2)CH3*", "rev-vdW-DF2": [-0.6, 0.06, 11.0, 11.2, 11.3], "r²SCAN+rVV10": [-0.83, 0.0, 11.9, 11.9, 11.9], "optB88-vdW": [-0.55, 0.09, 10.8, 10.9, 11.1], "RPBE": [-0.77, 0.21, 9.5, 9.9, 10.2], "bonds_at_the_saddle": "Al–C 2.10 Å", "log10_prefactor": 11.7}, {"step": "Al(CH3CH(CH2)CH3)3* + CuI* → Al(CH3CH(CH2)CH3)3I* + Cu*", "note": "Its top isn't a converged saddle, but is held where a learned potential's was.", "rev-vdW-DF2": [0.17, 0.37, 7.9, 8.6, 9.2], "r²SCAN+rVV10": [0.17, 0.44, 7.2, 8.0, 8.6], "optB88-vdW": [0.12, 0.29, 8.7, 9.3, 9.8], "RPBE": [-0.03, 0.28, 8.9, 9.5, 9.9], "log10_prefactor": 11.9}, {"step": "Al(CH3CH(CH2)CH3)3* → Al(CH3CH(CH2)CH3)3(g)", "rev-vdW-DF2": [1.13, 1.13, 6.3, 8.3, 9.7], "r²SCAN+rVV10": [1.15, 1.15, 6.1, 8.1, 9.5], "optB88-vdW": [1.31, 1.31, 4.4, 6.7, 8.3], "RPBE": [-0.48, 0.0, 13.0, 13.1, 13.1], "log10_prefactor": 18.2}], "CH3CH(CH2)CH3*": [{"step": "CH3CH(CH2)CH3* → CH3C(CH2)CH3* + H*", "values": "as above"}]}, "the_precursor_alone": {"about": "One dose and purge of the precursor on the clean face at 400 °C, in rev-vdW-DF2's simulation.", "gases_given_off_less_taken_up_per_nm2": {"I2(g)": 77000, "[CuI]3(g)": -51000, "[CuI]4(g)": -210, "I(g)": 13, "AlI3(g)": 10, "[CuI]2(g)": -0.29, "CuI(g)": -0.16}, "left_on_each_nm2": {"Cu*": 6.5, "I*": 5.3, "CuI*": 0.45}, "doubt": "For its gases to leave at 400 °C, the model's crowding has to weaken their binding: I2's by at least 1.2 eV. On a real face they may stay, or react in another way.", "one_of_its_routes": "[CuI]3(g) → 3 Cu(s) + 3/2 I2(g)", "steps": [{"step": "[CuI]3(g) → 3 CuI*", "values": "as above"}, {"step": "CuI* → Cu* + I*", "times": "3", "values": "as above"}, {"step": "2 I* → I2(g)", "times": "3/2", "note": "No minimum was found for I2*, whose pieces stand for it.", "rev-vdW-DF2": [3.49, 3.49, -20.9, -14.6, -10.2], "r²SCAN+rVV10": [3.94, 3.94, -25.8, -18.6, -13.6], "optB88-vdW": [3.51, 3.51, -21.2, -14.9, -10.4], "RPBE": [2.81, 2.81, -13.7, -8.7, -5.1], "log10_prefactor": 16.0}, {"step": "Cu* → Cu(s)", "times": "3", "values": "as above"}]}, "by_thermodynamics": {"about": "Each reactant's most favourable overall reaction by itself or with the film, whatever its rate, among the calculated solids and this network's gases, by rev-vdW-DF2's free energy at 300 °C.", "[CuI]3": {"reaction": "4 CuAl2(s) + [CuI]3(g) → AlI3(s) + 7 CuAl(s)", "electronic energy, and free energy at 200, 300 and 400 °C with each gas at 1 bar, in eV": {"rev-vdW-DF2": [-4.59, -3.45, -3.22, -3.0], "r²SCAN+rVV10": [-5.38, -4.24, -4.02, -3.8], "optB88-vdW": [-4.88, -3.74, -3.52, -3.29], "RPBE": [-2.66, -1.52, -1.29, -1.07]}, "agreement": "The functionals agree on the sign at 300 °C, where they differ by up to 2.73 eV, or 91% of its mean size."}, "Al(CH3CH(CH2)CH3)3": {"reaction": "15 CuAl2(s) + Al(CH3CH(CH2)CH3)3(g) → 4 Al4C3(s) + 15 CuAl(s) + 27/2 H2(g)", "electronic energy, and free energy at 200, 300 and 400 °C with each gas at 1 bar, in eV": {"rev-vdW-DF2": [-0.11, -8.96, -10.18, -11.41], "r²SCAN+rVV10": [-1.22, -10.07, -11.29, -12.53], "optB88-vdW": [-2.21, -11.07, -12.28, -13.52], "RPBE": [4.14, -4.71, -5.93, -7.16]}, "agreement": "The functionals agree on the sign at 300 °C, where they differ by up to 6.35 eV, or 64% of its mean size."}}, "decomposition_in_the_gas": {"method": "Single points in Gaussian bases in our DFT code, on PBE0-D3(BJ) structures, for the single steps that a search with the learned potential OrbMol-v2 found likeliest. Saddles have transition-state theory's rates, and bonds that break without one a ceiling, from rejoining at every collision. The rates are for 10 Pa of the vapour in 100 Pa of N2, and are forward ones alone, so less is lost where the products rejoin. Surfaces, chains and routes of several steps aren't counted, and can be far faster. Against 5 measured rates of silanes' and aluminium alkyls' eliminations at high pressure, the rates were off by a mean factor of 18.1 in ωB97M-V, 19.8 in PBE0-D3(BJ) and 86.0 in r²SCAN-D4. As free-energy barriers, in ωB97M-V, 8 differences between them of over 0.2 eV (0.68 on average) were 29% off, and 100% had the right sign. So ωB97M-V missed our pass mark (tenfold, with differences under 50% off and 85% right in sign). No transition metal's rate was checked, nor the slowing at low pressure. These rates aren't in the simulation.", "[CuI]3": {"fastest_at_400_°C": "CuI → Cu + I", "doubts": ["These are the rates of the route through single CuI alone, and neither the vapour's rate nor a ceiling on it: at 300 °C it's mostly oligomers, which may decompose far faster by themselves."], "log10 of the calculated channels' forward rate per second at 200, 300 and 400 °C": {"ωB97M-V": [-33.1, -24.8, -18.9], "PBE0-D3(BJ)": [-33.4, -25.0, -19.1], "r²SCAN-D4": [-36.4, -27.5, -21.3], "ωB97M(2)": [-36.5, -27.6, -21.3]}, "notes_on_the_results": {"doubts": ["The splitting of Cu2I2 or Cu3I3 or Cu4I4 isn't counted as decomposition. In ωB97M-V, under 0.1% of the formula units in 10 Pa are single CuI at 100 °C, and under 0.1% at 400 °C. The total lacks their reactions with each other, and the oligomers' own channels."]}}, "Al(CH3CH(CH2)CH3)3": {"fastest_at_400_°C": "Al(CH3CH(CH2)CH3)3 → AlH(CH3CH(CH2)CH3)2 + CH3C(CH2)CH3", "doubts": ["Some of these results are doubtful; see the notes after them."], "log10 of the calculated channels' forward rate per second at 200, 300 and 400 °C": {"ωB97M-V": [1.4, 3.6, 5.1], "PBE0-D3(BJ)": [2.2, 4.3, 5.7], "r²SCAN-D4": [3.6, 5.4, 6.4], "ωB97M(2)": [1.1, 3.3, 4.9], "CCSD(T)": [1.1, 3.3, 4.9]}, "notes_on_the_results": {"doubts": ["This molecule is one of the check's. At 140 °C and high pressure, ωB97M-V's rate for single molecules is 280 times too fast."]}}}}, "simulated_growth": {"about": "Simulated every 25 °C. Growth is the metal's atoms a nm² in the last cycle, and counts from 0.15. It's unlimited, as in chemical vapour deposition, if it's over 30 or if a dose of the precursor by itself still deposits over a quarter as much after 200 to 1,900 s of it, on the shared steps, which lack any traps or routes that this cycle's add. That deposit may then still be changing, by tenfold or more. What one reactant deposits otherwise is named at about that share, and etching is a net loss of the metal. Such rates assume an endless supply of gas. Self-limited growth needn't be saturated, since the cycle may clear the residues that stop a reactant by itself. A window is where growth is self-limited, the metal's share of the deposit is within 9 at.% of the film's, the precursor doesn't go on depositing with its residues, and no foreign solid is named. One is named only if it's favoured at the end of every dose (in unlimited growth, of the precursor's), among the elements and the incomplete set of compounds, nearly all binary, that were calculated. The face also has to hold over one atom a nm² of each of its foreign elements, even if only in whole ligands, so a solid may be favoured within a window too. Of several, the one that gains most for each of its atoms is named, though another may be more stable. Where the cycles swing, and no solid passes that test in all of them, one that passes it in over half of them is named. All four functionals put every checked deposition from a halide, a carbonyl or RuO4 too far uphill, by about half of its enthalpy's mean size, so a lack of growth, or etching, may be false even where they agree.", "doubt": "For this halide the functionals may err downhill. rev-vdW-DF2's enthalpy of 1/4 [CuI]4(g) → Cu(s) + 1/2 I2(g) at 25 °C is 0.16 eV, 62% under ωB97M-V's 0.42 (which uses the metal's measured sublimation), and optB88-vdW's is near it. So their growth, above all by the precursor alone, may be false or begin too cold. Any metal from the precursor by itself grows at this compound face's rates, though it would soon cover the face, so such growth may be false. In rev-vdW-DF2 CuI's dose is over 10,000 times its vapour pressure at 50 to 175 °C, so it would probably just condense there. The model doesn't let it, so any growth there may be false. In rev-vdW-DF2 at 100 to 175 °C a dose converts or removes nearly all of the main solid in the one layer within reach, so with a deeper reach it might go on. Near or below the simulated amounts of Cu*, CH3CH(CH2)CH3* and I*, DFT's layers rebuild the face or react, so their saturation is unsure, and a real face may go on reacting.", "rev-vdW-DF2": {"°C": [100, 150, 200, 250, 300, 350, 400], "Cu in a cycle": [33, 270, 1900, 11000, 44000, 130000, 150000], "Al in a cycle": [14, 350, 5400, 50000, 330000, 1400000, 3000000], "Cu from the precursor alone": [14, 210, 1900, 11000, 44000, 130000, 150000], "atoms from Al(CH3CH(CH2)CH3)3 alone, in one dose after a long exposure of the clean face": [11, 320, 5100, 50000, 330000, 1400000, 2900000]}, "r²SCAN+rVV10": {"outcomes": {"75 to 200 °C": "unlimited growth, off the film's composition, with solid CuI favoured", "225 to 250 °C": "unlimited growth, off the film's composition", "275 to 325 °C": "unlimited growth, off the film's composition; the co-reactant by itself, from the clean face, goes on depositing its own metal", "350 °C": "unlimited growth; the co-reactant by itself, from the clean face, goes on depositing its own metal", "375 to 650 °C": "unlimited growth, off the film's composition; the co-reactant by itself, from the clean face, goes on depositing its own metal"}, "°C": [100, 150, 200, 250, 300, 350, 400], "Cu in a cycle": [76, 930, 7300, 37000, 140000, 240000, 240000], "Al in a cycle": [3.5, 110, 1600, 15000, 87000, 390000, 1500000], "Cu from the precursor alone": [68, 920, 7300, 37000, 140000, 240000, 240000], "atoms from Al(CH3CH(CH2)CH3)3 alone, in one dose after a long exposure of the clean face": [1.2, 42, 750, 8400, 65000, 360000, 1400000]}, "optB88-vdW": {"°C": [100, 150, 200, 250, 300, 350, 400], "Cu in a cycle": [14, 77, 510, 2900, 13000, 41000, 78000], "Al in a cycle": [1.9, 75, 1400, 16000, 120000, 620000, 2400000], "Cu from the precursor alone": [1.9, 39, 430, 2800, 13000, 41000, 78000], "atoms from Al(CH3CH(CH2)CH3)3 alone, in one dose after a long exposure of the clean face": [2.5, 76, 1400, 15000, 120000, 620000, 2400000], "where_the_layer_swings_from_cycle_to_cycle_so_that_the_last_ones'_mean_is_given": "150 °C"}, "RPBE": {"outcomes": {"50 to 200 °C": "no growth of CuAl2", "225 to 650 °C": "unlimited growth, off the film's composition"}, "°C": [100, 150, 200, 250, 300, 350, 400], "Cu in a cycle": [0, 0.0066, 0.061, 0.38, 1.6, 5.8, 17], "Al in a cycle": [0, 0, 0, 0, 0, 0, 0], "Cu from the precursor alone": [0, 0.0066, 0.061, 0.38, 1.6, 5.8, 17], "earlier_cycles_that_did_grow_where_the_last_doesn't,_if_ten_or_more": {"50 °C": 14}, "at_200_°C_where_the_cycles_give_no_growth": {"left_on_each_nm2": {"Cu*": 6.5, "I*": 2.2, "CuI*": 2.0}, "most_limiting_step": "2 I* → I2(g), in the dose and purge of [CuI]3. Its barrier on the bare face is 2.81 eV. Made ten times faster both ways, it raises the growth a few cycles later from 0.061 to 0.61, the most of 1 tried that pile up no residue. Over the last 20 of 200 more cycles the mean growth is 0.61 with that haste, and 0.061 without."}}, "rev-vdW-DF2, if every adsorbate crowds every other": {"50 to 175 °C": "unlimited growth, off the film's composition, with solid CuI favoured", "200 to 650 °C": "unlimited growth, off the film's composition"}, "rev-vdW-DF2, if a metal atom can join or leave the film with one halogen, as at a kink": {"50 to 75 °C": "self-limited growth, off the film's composition", "100 to 150 °C": "unlimited growth, off the film's composition, with solid CuI favoured; a dose converts or removes nearly all of the main solid within reach, so the amounts may depend on that assumed depth; the co-reactant by itself, from the clean face, goes on depositing its own metal", "175 °C": "unlimited growth, with solid CuI favoured; a dose converts or removes nearly all of the main solid within reach, so the amounts may depend on that assumed depth; the co-reactant by itself, from the clean face, goes on depositing its own metal", "200 °C": "unlimited growth; the co-reactant by itself, from the clean face, goes on depositing its own metal", "225 to 650 °C": "unlimited growth, off the film's composition; the co-reactant by itself, from the clean face, goes on depositing its own metal"}}, "one_simulated_cycle": {"about": "Cycle 9 of rev-vdW-DF2's simulation at 75 °C, on each nm². Only the largest amounts are given.", "doses": [{"dose": "[CuI]3", "gases_given_off_less_taken_up": {"[CuI]3(g)": -4.5, "CH3C(CH2)CH3(g)": 4.3, "H2(g)": 2.2, "I2(g)": 1.1, "Al(CH3CH(CH2)CH3)2I(g)": 0.035, "CH3CH(CH3)CH3(g)": 0.0081, "[CuI]4(g)": -0.0081}, "left_after_its_purge": {"Cu*": 6.5, "I*": 6.4, "H*": 4.2, "AlI3*": 1.6}, "change_in_solids": {"Cu(s)": 19, "Cu3Al(s)": -1.6}}, {"dose": "Al(CH3CH(CH2)CH3)3", "gases_given_off_less_taken_up": {"Al(CH3CH(CH2)CH3)3(g)": -13, "CH3C(CH2)CH3(g)": 12, "Al(CH3CH(CH2)CH3)2I(g)": 11, "H2(g)": 6.1}, "left_after_its_purge": {"Cu*": 6.5, "H*": 4.3, "CH3CH(CH2)CH3*": 4.3, "Al(CH3CH(CH2)CH3)2*": 0.059}, "change_in_solids": {"Cu(s)": -10, "Cu3Al(s)": 3.2, "Cu9Al4(s)": 0.025}}]}, "simulated_window_up_to_400_°C": {"rev-vdW-DF2": "none", "r²SCAN+rVV10": "none", "optB88-vdW": "none", "RPBE": "none", "agreement": "No functional has one.", "rev-vdW-DF2, if every adsorbate crowds every other": "none", "rev-vdW-DF2, if a metal atom can join or leave the film with one halogen, as at a kink": "none", "self-limited growth, without the window's other conditions": {"rev-vdW-DF2": "50 to 75 °C", "r²SCAN+rVV10": "50 °C", "optB88-vdW": "50 to 100 °C", "RPBE": "none"}}}